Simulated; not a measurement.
{"formula": "ZrB12", "space_group": "Fm-3m", "property": "electric field gradients and quadrupole couplings", "method": {"name": "r²SCAN", "program": "dft", "known_error": "In our tests on 74 crystals, 83 quadrupole couplings of various elements lay typically 10% from the measured ones, and within 25% four times in five, though small ones can be far off."}, "notes": ["The gradients are for atoms at rest. Vzz is the tensor's principal value of largest size. A coupling is the size of eQVzz/h, for the isotope's tabulated quadrupole moment Q (Stone, IAEA, INDC(NDS)-0833, 2021)."], "caution": "Some of these results are doubtful; see the notes after them.", "structure": {"cell": {"a": 7.393}, "sites": [["Zr", "4a", 0, 0, 0], ["B", "48i", 0.5, 0.1696, 0.1696]], "relaxed_in": "r²SCAN", "starting_structure": "a measured one from the Crystallography Open Database"}, "values": {"sites": {"Zr": {"Vzz_1e21_V_per_m2": 0.0}, "B": {"Vzz_1e21_V_per_m2": 1.13, "asymmetry": 0.91, "Vzz_axis": "along ⟨110⟩", "isotope": "11B", "quadrupole_coupling_size_MHz": 1.11, "highest_NQR_line_MHz": 0.627}}}, "ground_state": {"method": "r²SCAN", "program": "dft", "energy_above_hull_meV_per_atom": 17, "magnetic_order": "none"}, "notes_on_the_results": {"notes": ["By Löwdin's projections, B's p orbital along the axis of Vzz holds 0.75 electrons, and the two across it 0.83 each on average. These counts move charge from anions to cations, so they compare only between sites with like neighbours, and to about 0.03 electron. So small an imbalance says little about the gradient.", "Where the asymmetry is near 1, Vzz's sign and axis say little."]}, "run_times": {"this_property": ["r²SCAN single point with electric field gradients, 2 runs (13 atoms): 3 s (1,024 k-points) and 4 s (12×12×12 k-mesh) on 4 vCPUs (AMD EPYC).", "r²SCAN single point (13 atoms, 1,024 k-points): 7 s on 4 vCPUs (AMD EPYC).", "Together these used 56 vCPU-seconds."]}}